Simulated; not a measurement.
{"formula": "Ba4SnF10", "space_group": "I4/m", "property": "spin–orbit splittings at the band edges", "method": {"name": "r²SCAN with spin–orbit coupling", "program": "dft", "known_error": "In our tests on 11 semiconductors with no atom heavier than tellurium, r²SCAN's split-off energies were typically 5% under the measured ones (in Carrier and Wei, arXiv:cond-mat/0403409), while its gaps are usually too narrow, and its spin splittings have had only one test against measurement (Sakano et al., arXiv:1205.3005)."}, "notes": ["The bands, and so the gap, were made self-consistent with spin–orbit coupling, with no atom moved.", "The crystal has an inversion, which with time reversal keeps every level twofold, so no band's spins are split.", "Coordinates of k are in the reciprocal axes of the conventional cell.", "The remaining notes are on the crystal's structure and ground state.", "The gap of a halide in r²SCAN is typically 25 to 35% too narrow, by our tests."], "structure": {"cell": {"a": 9.671, "c": 6.123}, "sites": [["Ba", "8h", 0.2023, 0.3993, 0], ["Sn", "2a", 0, 0, 0], ["F", "4d", 0, 0.5, 0.25], ["F", "16i", 0.097, 0.1936, 0.2411]], "relaxed_in": "r²SCAN", "starting_structure": "a calculated one from the Alexandria database"}, "values": {"r²SCAN_gap_without_the_coupling_eV": 5.09, "r²SCAN_gap_with_the_coupling_eV": 5.03, "valence_top_at": "zone-boundary point k = (0.5, 0.5, 0.5)", "conduction_bottom_at": "zone-boundary point k = (0.5, 0.5, 0)", "valence_spin_splitting_meV": 0, "valence_spin_splitting_coefficient_α_eV_Å": 0, "conduction_spin_splitting_meV": 0, "conduction_spin_splitting_coefficient_α_eV_Å": 0}, "ground_state": {"method": "r²SCAN", "program": "dft", "energy_above_hull_meV_per_atom": 53, "magnetic_order": "none"}, "notes_on_the_results": {"notes": ["Without the coupling, neither edge is a threefold level that lies clear of the other bands, so no split-off energy is given."]}, "run_times": {"this_property": ["r²SCAN+SOC single point with band energies (15 atoms, 32 k-points, with a search for the band edges over many further k-points): 11 s on 16 vCPUs (AMD EPYC)."]}}